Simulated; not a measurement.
{"formula": "CaYAuSn", "space_group": "F-43m", "property": "band gap", "method": {"name": "HSE06, without phonons or spin–orbit coupling", "program": "dft", "known_error": "In our tests HSE06 closed several narrow gaps, of up to 0.3 eV, and an optical one of 0.75 eV. A zero can also be false where the real crystal has a lower symmetry."}, "values": {"band_gap_eV": 0.0, "band_gap_with_spin_orbit_eV": null}, "structure": {"cell": {"a": 7.405}, "sites": [["Ca", "4a", 0, 0, 0], ["Y", "4b", 0.5, 0.5, 0.5], ["Au", "4c", 0.25, 0.25, 0.25], ["Sn", "4d", 0.75, 0.75, 0.75]], "relaxed_in": "r²SCAN", "starting_structure": "a calculated one from the Alexandria database"}, "ground_state": {"method": "r²SCAN", "program": "dft", "energy_above_hull_meV_per_atom": 69, "band_gap_eV": 0.0, "band_gap_with_spin_orbit_eV": 0.0, "magnetic_order": "none"}, "notes_on_the_results": {"notes": ["HSE06 with spin–orbit coupling wasn't run, since so plain a metal would have no gap with it either."]}, "run_times": {"this_property": ["HSE06 single point with band energies (4 atoms, 5×5×5 k-mesh, bands at 7 k-points): 16 s on 16 vCPUs (AMD EPYC)."]}}